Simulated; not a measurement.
{"formula": "Ca3V5O12", "space_group": "C2/c", "property": "relaxed structure and formation energy", "method": {"name": "r²SCAN+U (U = 1 eV on V)", "program": "dft", "known_error": "On oxides and halides with a U in our tests, it missed measured formation enthalpies by 0.03 eV per atom and volumes by 1% on average. Its competing phases and elements may have used any of our builds. Put on one zero, their energies agreed within 0.13 meV per atom in nine of ten, but about one magnetic run in fifty ended in another state."}, "notes": ["A learned potential took the relaxation's first steps, and DFT finished it. No distortion of lower symmetry was looked for, except any that an order of spins or orbitals brings, so the crystal may be unstable against one.", "The hull is built from a list of measured and predicted phases of these elements, in the same method. Most of those were relaxed by a learned potential and then loosely by DFT, which in a few left the potential's cell as it was.", "The energies of the metals with a U, and of O₂, F₂ and Cl₂, each have a shift that is fitted to measured formation enthalpies.", "A label such as Ca1 counts that element's sites, in the structure's order.", "The crystal's structure is within 0.1 Å of space group R-3c.", "The formation energy is relative to fcc Ca, V's fitted energy and O₂'s fitted energy.", "Our list of phases has no other structure of this formula, so none was compared.", "In our tests on oxides, the gap in r²SCAN with a U missed measured ones by 0.5 eV on average, and was about as often too wide as too narrow.", "r²SCAN+U can choose the wrong magnetic order, or give one to a crystal that really has none.", "With a U, an order of the d orbitals can distort a crystal far more than it really does."], "caution": "Some of these results are doubtful; see the notes after them.", "values": {"formation_energy_eV_per_atom": -2.847, "energy_above_hull_meV_per_atom": 0, "band_gap_eV": 0.49, "gap_is_direct": false, "least_direct_gap_eV": 0.51, "density_g_per_cm3": 3.93, "volume_Å3_per_atom": 11.97, "magnetic_order": "ferromagnetic", "kind_of_order_is_decided_in_this_method": true, "net_moment_μB_per_formula_unit": 7.0, "dimensions_of_bonding": 3, "is_polar": false, "nearest_neighbours_Å": {"V–O": 1.78, "Ca–O": 2.37}, "neighbours": {"Ca1, Ca2, Ca3 and Ca4": "8 O at 2.37 to 2.59 Å", "V1, V2, V3 and V4": "6 O at 1.98 to 2.07 Å [VO₆ octahedron, angles 87 to 93°]", "V5, V6 and V7": "4 O at 1.78 to 1.81 Å [VO₄ tetrahedron, angles 100 to 117°]", "O1, O2, O4, O6, O7, O8 and O12": "2 V at 1.80 to 2.01 Å (129 to 134° apart) and 2 Ca at 2.38 to 2.59 Å", "O3, O5, O9, O10 and O11": "2 V (1 at 1.78 to 1.80 and 1 at 2.02 to 2.07 Å) (129 to 130° apart) and 2 Ca at 2.37 to 2.52 Å"}, "shortest_distances_of_other_pairs_Å": {"Ca–V": 3.09, "V–V": 3.45, "Ca–Ca": 3.8}, "lowest_mixture_of_other_formulas": [{"formula": "CaV2O5", "space_group": "Pmmn", "share_of_atoms": 0.4, "formation_energy_eV_per_atom": -2.814, "structure_is_from": "the Materials Project"}, {"formula": "CaV2O4", "space_group": "P2_1/c", "share_of_atoms": 0.35, "formation_energy_eV_per_atom": -2.81, "structure_is_from": "the Materials Project"}, {"formula": "CaVO3", "space_group": "P2_1/c", "share_of_atoms": 0.25, "formation_energy_eV_per_atom": -2.946, "structure_is_from": "the Materials Project"}], "energy_above_that_mixture_meV_per_atom": -1}, "structure": {"cell": {"a": 12.415, "b": 17.54, "c": 10.746, "beta": 125.07}, "sites": [["Ca", "4e", 0, 0.125, 0.25], ["Ca", "4e", 0, 0.625, 0.25], ["Ca", "8f", 0.0629, 0.1877, 0.625], ["Ca", "8f", 0.1873, 0.4377, 0.3747], ["V", "4a", 0, 0, 0], ["V", "4b", 0, 0.5, 0], ["V", "4c", 0.25, 0.25, 0], ["V", "4d", 0.25, 0.25, 0.5], ["V", "8f", 0.0639, 0.3132, 0.1251], ["V", "8f", 0.1876, 0.0622, 0.8765], ["V", "8f", 0.2496, 0.126, 0.2507], ["O", "8f", 0.0088, 0.4092, 0.1197], ["O", "8f", 0.0606, 0.244, 0.4197], ["O", "8f", 0.0831, 0.1036, 0.1015], ["O", "8f", 0.0899, 0.2903, 0.9814], ["O", "8f", 0.1103, 0.0104, 0.4181], ["O", "8f", 0.1319, 0.4492, 0.6959], ["O", "8f", 0.1368, 0.0578, 0.6827], ["O", "8f", 0.1428, 0.159, 0.8816], ["O", "8f", 0.1442, 0.457, 0.9788], ["O", "8f", 0.1793, 0.3007, 0.7952], ["O", "8f", 0.2101, 0.3113, 0.3134], ["O", "8f", 0.2305, 0.149, 0.4008]], "relaxed_in": "r²SCAN+U (U = 1 eV on V)", "before_relaxation": {"source": "a calculated one from the Alexandria database", "space_group": "Ia-3d", "cell": {"a": 12.606}, "sites": [["Ca", "24c", 0.125, 0, 0.25], ["V", "16a", 0, 0, 0], ["V", "24d", 0.375, 0, 0.25], ["O", "96h", 0.0311, 0.0495, 0.651]]}}, "notes_on_the_results": {"notes": ["The crystal's relaxation began in space group Ia-3d with 80 atoms in the primitive cell, and didn't keep that symmetry.", "Through its 8 O, each Ca shares edges with 4 Ca and 6 V, and corners with 4 V. Through its 4 to 6 O, each V shares edges with 2 to 6 Ca, and corners with 0 to 4 Ca and 4 to 6 V (V–O–V 129 to 134°).", "Occupations of the d shells' natural orbitals, out of 1 for each spin, with U = 1 eV on V: V2, majority 0.96, 0.94, 0.30, 0.23, 0.17 and minority 0.22, 0.19, 0.10, 0.07 × 2; V1, majority 0.96, 0.94, 0.29, 0.24, 0.18 and minority 0.21, 0.19, 0.09, 0.07 × 2; V3, majority 0.96, 0.95, 0.28, 0.24, 0.18 and minority 0.21, 0.20, 0.09, 0.07 × 2; V4, majority 0.96, 0.94, 0.30, 0.23, 0.18 and minority 0.22, 0.19, 0.10, 0.07 × 2. Other sites are left out.", "The electrons with a U may settle in several states, and this is the lowest that a search found in this cell. The orbitals with a U have less symmetry than the starting structure, and the atoms were free to follow.", "The band gap is indirect, from Γ to a point near k = (0.39, 0.22, −0.03). At their nearest, the two edges' k-points lie 0.24 Å⁻¹ apart. Both edges of the gap belong to the majority spin. The least direct gap within one spin lies at Γ. Here k is in the reciprocal axes of the conventional cell."]}, "run_times": {"relaxation_and_ground_state": ["The learned potential PET-OMat, first guess at the structure, which DFT may not use (80 atoms): 8 s on 4 vCPUs (Intel Xeon).", "r²SCAN+U single point (80 atoms, 3×3×3 k-mesh, spin-polarised): 72 s on 16 vCPUs (AMD EPYC).", "r²SCAN+U search for the lowest filling of the orbitals (80 atoms, 2×2×2 k-mesh, spin-polarised, light settings): 20 min on 32 vCPUs (AMD EPYC).", "r²SCAN+U search for the lowest filling of the orbitals (80 atoms, 4 k-points, spin-polarised, light settings): 2.6 min on 4 vCPUs (AMD EPYC 9R45).", "r²SCAN+U single point, 34 runs (80 atoms, spin-polarised): from 60 s (8 k-points, light settings) to 19 min (16 k-points, light settings) on 4 vCPUs, summing to 3.9 h.", "r²SCAN+U single point, 21 runs: from 48 s (80 atoms, 3×3×3 k-mesh, spin-polarised) to 5.9 min (80 atoms, 4×4×4 k-mesh, spin-polarised) on 16 vCPUs, summing to 44 min.", "r²SCAN+U single point, 12 runs (80 atoms, spin-polarised): from 5 s (16 k-points, light settings) to 10 s (45 k-points) on one H100 GPU, summing to 70 s.", "r²SCAN+U relaxation, 4 runs (80 atoms, spin-polarised): from 4.5 min (45 k-points, 2 steps) to 13 min (3×3×3 k-mesh, 15 steps) on 16 vCPUs (AMD EPYC), summing to 28 min.", "r²SCAN+U relaxation (80 atoms, 45 k-points, spin-polarised, 8 steps): 22 s on one H100 GPU.", "r²SCAN+U search for the lowest filling of the orbitals, with its SCF unconverged (80 atoms, 4 k-points, spin-polarised, light settings): 40 min on 4 vCPUs (AMD EPYC 7R43).", "r²SCAN+U single point with band energies, 2 runs (80 atoms, 45 k-points, spin-polarised): 2.7 min (bands at 32 k-points) and 3.5 min (bands at 67 k-points) on 16 vCPUs (AMD EPYC).", "Together these used 50 vCPU-hours and 91 s of an H100."]}}